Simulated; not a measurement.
{"material": "amorphous SiO₂/largely crystalline HfO₂ with an oxide layer of 50% Gd and 50% P", "family": "dipole layers between amorphous silica and largely crystalline hafnia", "design": {"dopant": "P", "codopant": "Gd", "share": 50}, "added_cations_1e14_per_cm2": {"Gd": 3.63, "P": 3.63}, "method": "Learned potentials made this structure. NEP89 quenched the two films, and PET-MAD relaxed them, and then, with every mass set to 25 u, melted the middle of the stack at 5000 K, held it at 3200 K for 4.5 ps, cooled it to 1400 K in 9 ps and then to 100 K, and relaxed it. r²SCAN in VASP at 420 eV (PAW, Γ point, dipole correction) then relaxed it for up to 12 steps, towards 0.12 eV/Å. Atoms tagged 0 stayed where the potentials put them, and those tagged 2 moved as one body. A threshold shift is the vacuum step of a blank, which is the same stack with a layer of HfO₂, less this stack's. The learned potential is poor for open 4f shells, so it melted Y in place of Gd, and only the DFT relaxation tells the two apart. There Gd is trivalent, with its 4f electrons held in the core, so their levels are left out of the gap. In trials with P alone, no chain of bonds joined the silica to the hafnia in 3 of 16 cells. The shift of such a cell is that of two separate faces with the oxide between them, and not of a bonded gate stack. Our DFT code has no PAW file of Eu, Gd or Yb with 4f in the core, so VASP calculated these cells. The undoped ones are our DFT code's.", "check_against_measurements": "This method missed its check: for six elements, differences between mean shifts were 0.32 V off, where 0.25 was allowed and predicting no change gives 0.44. That supports a large change's direction, and not its size. The other quantities are unchecked. Measured with Gd alone, in other stacks: about −0.35 V from a cap of unknown dose, though +0.11 V without the gate's silicon overlayer (Caraveo-Frescas et al., Applied Physics Letters, 2012). No measured shift was compared for P.", "limits": "There is no silicon channel, gate metal or fixed charge, and the layer was put at the interface by hand. The potentials have no explicit long-range electrostatics. PET-MAD's energies favour large dipoles more than r²SCAN's do, so it probably exaggerates differences between layers. The slab's free faces can set its gap. The melt's height is fixed by an assumed volume for each oxide, which the added thickness mostly repeats.", "note": "This is one small glass. Its step scatters from glass to glass by 0.6 to 1.2 V, depending on the layer, so only the mean of many is a prediction. A state's shares are of its weight inside VASP's PAW spheres, and another division would give other shares.", "zero_of_the_shifts": "The blank only adds HfO₂ to HfO₂, which should shift nothing, yet its vacuum step lies 0.26 ± 0.05 V from that of the stack with no layer, for an unknown cause. So the zero of these shifts is unsure by about that much, and those from the blank were mostly more negative than the measured ones.", "threshold_shift_of_all_cells_V": {"mean": -0.364, "standard_error": 0.089, "cells": 127, "mean_from_the_stack_with_no_layer": -0.092}, "r2SCAN": {"vacuum_step_hafnia_less_silica_eV": -1.519, "slab_gap_eV": 4.455, "highest_filled_state_shares": {"O": 0.96, "Si": 0.01, "Hf": 0.0, "Gd": 0.03, "P": 0.0}, "lowest_empty_state_shares": {"O": 0.13, "Si": 0.0, "Hf": 0.87, "Gd": 0.0, "P": 0.0}, "threshold_shift_V": -0.322, "largest_force_left_eV_per_angstrom": 0.233, "dopants": {"Gd": {"effective_coordination_number": 4.94, "oxygen_bond_angstrom": 2.277, "share_of_its_oxygens_on_Si": 0.45, "share_of_its_oxygens_on_Hf": 0.35}, "P": {"effective_coordination_number": 3.86, "oxygen_bond_angstrom": 1.536, "share_of_its_oxygens_on_Si": 0.06, "share_of_its_oxygens_on_Hf": 0.56}}, "Si_O_Si_bridges": 44, "oxygens_on_one_Si": 9, "O_O_bonds": 0}, "structure_from_the_learned_potentials": {"cell_angstrom": [10.5, 10.5, 30.0], "elements": "O Si O Si O O Si Si O Si O Si O O O O Si O O O O Si Si O O O Si O O O O O Si O O O O Si O O O O Si O O Si Si Si O O O Si O O Si O O O O O O Si Si O O O O O Si Si Si Si O Hf O O Hf O O O Hf Hf O O O Hf O Hf O Hf O O Hf O O O O Hf O O O O O Hf Hf O O Hf Hf O O Hf Hf O Hf O O Hf O O O O O O O O Hf O Hf O Hf O O O O O O Hf O O O Hf Hf Hf O O O O Gd O O O O O O O O O P Gd P O O Gd P Gd O P", "tags": "001110000111110001010111100110010101011101101011111100110110000000000011112222222112121111212222121111112121222222222121111222211122121211112111111111111111111111111111", "positions_angstrom": [[10.264, 2.8, 5.454], [2.263, 7.018, 6.998], [1.514, 5.215, 14.537], [7.79, 0.219, 12.243], [4.893, 9.415, 10.43], [3.798, 2.827, 8.243], [10.419, 5.594, 7.493], [8.931, 3.667, 5.962], [3.517, 6.931, 5.995], [4.388, 8.59, 11.684], [5.166, 1.552, 10.101], [3.872, 2.5, 9.837], [8.454, 4.25, 11.277], [5.506, 8.048, 12.81], [2.628, 7.058, 8.578], [5.298, 7.05, 7.819], [6.586, 6.3, 8.411], [9.056, 9.907, 12.838], [7.691, 7.498, 8.476], [8.75, 6.737, 10.735], [1.378, 5.684, 6.815], [10.091, 2.203, 17.31], [5.306, 9.509, 13.64], [8.929, 2.26, 9.73], [0.778, 0.119, 11.161], [4.754, 1.205, 6.302], [3.985, 2.627, 6.638], [7.235, 10.451, 10.695], [1.528, 1.188, 13.252], [5.816, 10.239, 8.272], [1.142, 0.468, 6.084], [5.227, 9.361, 15.192], [9.658, 3.0, 8.524], [3.849, 9.709, 12.802], [2.437, 2.69, 6.09], [2.193, 3.329, 12.336], [10.167, 6.987, 8.27], [7.6, 5.625, 11.192], [4.01, 3.937, 10.638], [6.456, 0.036, 13.184], [7.506, 3.908, 5.176], [1.248, 8.197, 10.527], [5.846, 0.087, 9.862], [3.308, 9.922, 7.394], [0.051, 2.628, 11.59], [5.055, 7.336, 6.232], [0.519, 9.549, 9.952], [9.042, 7.555, 9.356], [6.534, 5.682, 9.921], [8.115, 1.82, 12.25], [9.483, 9.062, 9.758], [2.845, 4.587, 11.569], [1.452, 8.335, 6.49], [1.031, 9.946, 8.49], [2.302, 7.038, 10.148], [2.532, 1.767, 10.427], [5.306, 8.948, 6.008], [1.893, 5.546, 10.661], [6.838, 5.727, 12.591], [5.923, 6.235, 5.366], [10.247, 4.506, 8.676], [1.723, 9.815, 7.069], [6.281, 4.722, 5.937], [6.855, 5.044, 7.427], [4.933, 3.802, 6.009], [8.547, 2.899, 7.345], [9.44, 5.187, 6.272], [0.447, 2.175, 7.939], [0.943, 2.064, 6.369], [4.836, 10.209, 6.966], [1.428, 1.754, 11.678], [8.986, 2.752, 11.274], [2.495, 2.617, 18.925], [2.113, 0.647, 17.25], [0.602, 6.398, 24.76], [0.597, 8.84, 24.822], [9.351, 2.452, 24.399], [2.348, 6.447, 22.802], [4.097, 6.397, 24.759], [2.349, 1.199, 22.818], [2.348, 7.693, 24.391], [4.235, 3.828, 19.25], [0.24, 5.688, 18.265], [9.348, 9.172, 23.009], [9.04, 10.0, 19.232], [5.851, 2.452, 24.4], [4.124, 10.447, 21.145], [6.152, 1.446, 20.593], [5.799, 0.134, 19.036], [2.556, 6.41, 20.674], [5.845, 6.451, 22.801], [4.588, 3.514, 14.761], [0.601, 5.034, 23.284], [2.349, 3.917, 23.002], [7.6, 8.84, 24.824], [0.599, 3.596, 24.818], [7.742, 0.014, 21.265], [9.348, 7.695, 24.392], [5.93, 6.159, 16.257], [4.132, 7.726, 20.437], [0.265, 1.024, 18.298], [4.222, 2.438, 20.779], [0.674, 2.434, 20.727], [8.925, 8.764, 20.817], [4.099, 10.286, 23.3], [8.895, 1.395, 16.661], [9.352, 6.447, 22.805], [0.979, 4.052, 19.376], [7.6, 10.288, 23.302], [5.85, 3.922, 23.005], [7.6, 1.154, 24.777], [2.349, 2.449, 24.4], [0.599, 10.286, 23.301], [9.353, 3.918, 23.0], [7.602, 5.034, 23.281], [0.602, 1.152, 24.776], [4.097, 8.838, 24.82], [9.57, 1.186, 20.548], [4.1, 1.152, 24.775], [6.068, 2.979, 19.191], [1.637, 7.598, 19.264], [0.904, 5.161, 21.038], [7.344, 5.195, 21.08], [5.85, 9.176, 23.012], [7.602, 3.596, 24.815], [5.85, 1.203, 22.818], [5.848, 7.694, 24.391], [2.665, 5.153, 19.096], [5.914, 10.14, 16.874], [0.297, 10.198, 21.238], [4.099, 5.033, 23.283], [2.348, 9.172, 23.009], [7.15, 8.032, 20.721], [9.35, 1.198, 22.819], [0.851, 2.611, 16.395], [7.597, 6.399, 24.755], [9.7, 3.34, 18.421], [2.502, 1.365, 20.69], [4.202, 5.188, 21.126], [8.001, 2.41, 20.552], [4.098, 3.595, 24.816], [9.512, 9.954, 17.244], [4.167, 9.432, 19.356], [5.913, 6.568, 20.763], [5.748, 1.635, 16.238], [10.394, 8.088, 17.527], [7.735, 9.487, 16.622], [3.287, 1.781, 15.902], [7.778, 4.271, 19.211], [5.471, 5.69, 18.802], [9.785, 7.287, 19.847], [2.405, 10.461, 19.26], [3.827, 10.009, 17.366], [0.835, 10.2, 16.017], [4.429, 3.577, 17.22], [7.645, 6.345, 18.08], [3.336, 5.548, 12.851], [5.653, 8.053, 17.963], [4.613, 2.643, 16.038], [5.386, 5.827, 14.144], [2.361, 6.359, 14.005], [1.556, 7.522, 13.441], [3.607, 7.368, 11.047], [0.628, 9.684, 13.416], [0.268, 7.159, 18.663], [1.982, 3.048, 14.538], [3.51, 6.786, 14.89], [6.204, 6.617, 17.674]]}, "structure_after_r2SCAN": {"cell_angstrom": [10.5, 10.5, 30.0], "elements": "O Si O Si O O Si Si O Si O Si O O O O Si O O O O Si Si O O O Si O O O O O Si O O O O Si O O O O Si O O Si Si Si O O O Si O O Si O O O O O O Si Si O O O O O Si Si Si Si O Hf O O Hf O O O Hf Hf O O O Hf O Hf O Hf O O Hf O O O O Hf O O O O O Hf Hf O O Hf Hf O O Hf Hf O Hf O O Hf O O O O O O O O Hf O Hf O Hf O O O O O O Hf O O O Hf Hf Hf O O O O Gd O O O O O O O O O P Gd P O O Gd P Gd O P", "tags": "001110000111110001010111100110010101011101101011111100110110000000000011112222222112121111212222121111112121222222222121111222211122121211112111111111111111111111111111", "positions_angstrom": [[10.264, 2.8, 5.454], [2.263, 7.018, 6.998], [1.538, 5.253, 14.54], [7.771, 0.208, 12.224], [4.797, 9.479, 10.4], [3.798, 2.827, 8.243], [10.419, 5.594, 7.493], [8.931, 3.667, 5.962], [3.517, 6.931, 5.995], [4.377, 8.592, 11.638], [5.192, 1.583, 10.106], [3.887, 2.511, 9.83], [8.468, 4.228, 11.203], [5.558, 8.036, 12.684], [2.628, 7.058, 8.578], [5.298, 7.05, 7.819], [6.586, 6.3, 8.411], [9.065, 9.928, 12.792], [7.691, 7.498, 8.476], [8.79, 6.726, 10.71], [1.378, 5.684, 6.815], [10.156, 2.162, 17.146], [5.337, 9.437, 13.602], [8.952, 2.213, 9.715], [0.782, 0.145, 11.126], [4.754, 1.205, 6.302], [3.985, 2.627, 6.638], [7.198, 10.401, 10.691], [1.617, 1.193, 13.199], [5.816, 10.239, 8.272], [1.142, 0.468, 6.084], [5.31, 9.19, 15.143], [9.658, 3.0, 8.524], [3.853, 9.647, 12.825], [2.437, 2.69, 6.09], [2.139, 3.359, 12.24], [10.167, 6.987, 8.27], [7.646, 5.619, 11.156], [4.013, 3.96, 10.612], [6.454, 0.013, 13.186], [7.506, 3.908, 5.176], [1.228, 8.21, 10.52], [5.823, 0.099, 9.854], [3.308, 9.922, 7.394], [0.014, 2.575, 11.626], [5.055, 7.336, 6.232], [0.505, 9.564, 9.944], [9.047, 7.568, 9.343], [6.542, 5.689, 9.921], [8.049, 1.818, 12.211], [9.472, 9.076, 9.749], [2.825, 4.608, 11.51], [1.452, 8.335, 6.49], [1.031, 9.946, 8.49], [2.275, 7.055, 10.135], [2.548, 1.766, 10.4], [5.306, 8.948, 6.008], [1.858, 5.562, 10.626], [6.942, 5.738, 12.578], [5.923, 6.235, 5.366], [10.247, 4.506, 8.676], [1.723, 9.815, 7.069], [6.281, 4.722, 5.937], [6.855, 5.044, 7.427], [4.933, 3.802, 6.009], [8.547, 2.899, 7.345], [9.44, 5.187, 6.272], [0.447, 2.175, 7.939], [0.943, 2.064, 6.369], [4.836, 10.209, 6.966], [1.429, 1.755, 11.637], [8.966, 2.721, 11.254], [2.596, 2.552, 18.7], [2.191, 0.638, 17.136], [0.684, 6.376, 24.533], [0.679, 8.817, 24.594], [9.434, 2.429, 24.172], [2.43, 6.425, 22.574], [4.18, 6.374, 24.531], [2.431, 1.177, 22.59], [2.43, 7.671, 24.163], [4.324, 3.778, 19.056], [0.309, 5.658, 18.074], [9.43, 9.15, 22.781], [9.109, 9.959, 19.034], [5.933, 2.429, 24.172], [4.21, 10.43, 20.94], [6.239, 1.401, 20.397], [5.87, 0.09, 18.864], [2.654, 6.363, 20.447], [5.928, 6.429, 22.574], [4.654, 3.436, 14.601], [0.683, 5.012, 23.056], [2.431, 3.895, 22.775], [7.682, 8.818, 24.596], [0.682, 3.574, 24.591], [7.823, -0.016, 21.049], [9.431, 7.673, 24.165], [6.052, 6.167, 16.122], [4.213, 7.69, 20.247], [0.31, 0.989, 18.155], [4.301, 2.412, 20.58], [0.77, 2.404, 20.502], [9.02, 8.744, 20.623], [4.181, 10.264, 23.072], [8.965, 1.363, 16.48], [9.434, 6.425, 22.577], [1.066, 4.021, 19.156], [7.682, 10.265, 23.075], [5.933, 3.9, 22.777], [7.682, 1.132, 24.549], [2.432, 2.427, 24.172], [0.681, 10.264, 23.073], [9.435, 3.895, 22.773], [7.685, 5.012, 23.054], [0.685, 1.13, 24.549], [4.179, 8.816, 24.593], [9.659, 1.162, 20.327], [4.182, 1.13, 24.548], [6.148, 2.932, 19.012], [1.765, 7.54, 19.009], [1.001, 5.129, 20.809], [7.404, 5.164, 20.885], [5.932, 9.154, 22.785], [7.685, 3.574, 24.587], [5.932, 1.181, 22.59], [5.93, 7.672, 24.163], [2.756, 5.091, 18.889], [6.008, 10.09, 16.739], [0.36, 10.173, 21.027], [4.181, 5.011, 23.056], [2.43, 9.15, 22.782], [7.261, 7.988, 20.572], [9.432, 1.176, 22.591], [0.949, 2.587, 16.293], [7.68, 6.377, 24.527], [9.784, 3.304, 18.251], [2.587, 1.352, 20.49], [4.284, 5.158, 20.912], [8.083, 2.361, 20.345], [4.181, 3.572, 24.588], [9.579, 9.913, 17.083], [4.222, 9.4, 19.18], [5.998, 6.558, 20.56], [5.83, 1.556, 16.044], [10.466, 8.053, 17.325], [7.818, 9.443, 16.449], [3.374, 1.742, 15.805], [7.871, 4.256, 19.005], [5.57, 5.652, 18.617], [9.933, 7.304, 19.666], [2.456, 10.421, 19.107], [3.906, 10.015, 17.224], [0.9, 10.194, 15.891], [4.574, 3.535, 17.039], [7.732, 6.409, 17.971], [3.315, 5.532, 12.813], [5.71, 8.042, 17.831], [4.707, 2.574, 15.877], [5.408, 5.767, 14.049], [2.374, 6.38, 13.972], [1.578, 7.524, 13.386], [3.589, 7.368, 11.024], [0.657, 9.696, 13.425], [0.369, 7.132, 18.456], [2.083, 3.086, 14.453], [3.539, 6.805, 14.824], [6.298, 6.629, 17.533]]}, "run_times": ["melt and quench of 2 cells with the learned potential PET-MAD, 64 runs (168 atoms): 2,026 to 5,715 s each on 4 vCPUs (AMD EPYC, Intel Xeon).", "r²SCAN relaxation in VASP, 127 runs (168 atoms): 1,042 to 12,945 s each on 16 vCPUs (AMD EPYC, Intel Xeon).", "HSE06 single point in VASP, 4 runs (168 atoms): 2,112 to 3,821 s each on 16 vCPUs (AMD EPYC)."]}